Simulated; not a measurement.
{"formula": "TlBiS2", "space_group": "R-3m", "property": "relaxed structure and ground state", "method": {"name": "optB86b-vdW", "program": "VASP 6.6.1", "in_general": "The crystal is relaxed with density functional theory in VASP, a plane-wave PAW code, using optB86b-vdW, a nonlocal van der Waals functional, with spin. DFT starts from a learned potential's guess (PET-MAD or PET-OMat) where that lies near the starting structure, and from the starting structure too where the guess goes far. A few collinear magnetic orders are tried wherever a moment survives, and the relaxation keeps the starting symmetry unless such an order lowers it. All this is at 0 K, for perfectly ordered crystals, without zero-point energy, spin–orbit coupling or a Hubbard U. VASP gives the energies, forces and stresses, and our own optimiser moves the atoms and the cell, with the stress corrected for the finite cutoff.", "caveats": ["Spin–orbit coupling, which is left out, may narrow or close this gap. In our tests on 266 insulators with bismuth, pooled over methods from PBE and r²SCAN to hybrids and G₀W₀, it took 0.45 eV off the gap in the median, and up to 1.7."]}, "structure": {"cell": {"a": 4.116, "c": 22.019}, "sites": [["Tl", "3a", 0, 0, 0], ["Bi", "3b", 0, 0, 0.5], ["S", "6c", 0, 0, 0.2382]], "relaxed_in": "optB86b-vdW", "starting_structure": "a measured one from the Crystallography Open Database", "before_relaxation": {"space_group": "R-3m", "cell": {"a": 4.104, "c": 21.872}, "sites": [["Tl", "3a", 0, 0, 0], ["Bi", "3b", 0, 0, 0.5], ["S", "6c", 0, 0, 0.2376]]}}, "values": {"volume_Å3_per_atom": 26.93, "density_g_per_cm3": 7.36, "formation_energy_eV_per_atom": -0.473, "band_gap_eV": 0.36, "least_direct_gap_eV": 0.36, "magnetic_order": "none"}, "measured": ["Measured at 295 K: a = 4.104 Å and c = 21.872 Å (Teske and Bensch, Acta Crystallographica E, 2006; COD 2209681). The relaxed volume is 1.3% larger. In the measured cell, the relaxed fractional coordinates put every atom within 0.02 Å of its measured place."], "notes_on_the_results": {"notes": ["Relaxed TlBiS₂: space group R-3m, 4 atoms in the primitive cell, 26.93 Å³ per atom, 7.36 g/cm³", "Neighbours: Tl has 6 S at 3.17 Å [TlS₆ octahedron, angles 81 to 99°]. Bi has 6 S at 2.85 Å [BiS₆ octahedron]. S has 3 Bi at 2.85 Å and 3 Tl at 3.17 Å.", "Formation energy: −0.473 eV per atom, from hcp Tl (space group P6_3/mmc), rhombohedral Bi (space group R-3m) and orthorhombic S₈ (space group Fddd).", "Magnetism: no moments survive from a start with parallel spins.", "Band gap (optB86b-vdW): 0.36 eV, direct, at Γ. Spin–orbit coupling, which is left out, may narrow or close this gap. In our tests on 266 insulators with bismuth, pooled over methods from PBE and r²SCAN to hybrids and G₀W₀, it took 0.45 eV off the gap in the median, and up to 1.7."]}, "run_times": {"this_calculation": ["VASP, optB86b-vdW single point (4 atoms, 49 k-points, spin-polarised, light settings): 24 s on 16 vCPUs (AMD EPYC).", "The learned potential PET-OMat, finite-difference Hessian to precondition DFT's relaxation, 2 runs (4 atoms): 8 s each on 4 vCPUs (Intel Xeon).", "VASP, optB86b-vdW relaxation, 2 runs (4 atoms): 76 s (108 k-points, 4 steps) and 1.7 min (196 k-points, 3 steps) on 16 vCPUs (AMD EPYC).", "VASP, optB86b-vdW single point with band energies (4 atoms, 196 k-points, bands at 164 k-points): 57 s on 16 vCPUs (AMD EPYC).", "Together these used 70 vCPU-minutes."]}}